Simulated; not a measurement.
{"material": "Pt on F-terminated diamond(110)", "family": "contacts to diamond", "design": {"semiconductor": "diamond", "face": "(110)", "contact": "Pt", "termination": "F"}, "name": "Pt on F-terminated diamond(110)", "semiconductor": "diamond", "semiconductor_face": "(110)", "contact": "Pt", "contact_structure": "fcc", "contact_space_group": "Fm-3m", "spin": "none, so any magnetic order is left out", "terminating_element": "F", "segregated_element": null, "method": "Periodic cells of alternating semiconductor and contact, each with two interfaces and its own orientation of the contact, which takes the strain. The learned potential PET-MAD chose each cell's endings and arrangement. Our DFT code then relaxed all but the semiconductor's middle in r²SCAN (PAW, 480 eV). A barrier joins r²SCAN's Fermi level to the bulk's HSE06 band edges through the electrostatic potential in that middle, with spin–orbit coupling in the valence edge. It and the interface energy are means of the cell's two interfaces. The interface energy is against the bulk semiconductor and the strained contact, whose strain energy is the learned potential's, at the chemical potentials given, which are in the middle of any range that is left free, and against the pure element for any added atoms. That with no reservoir has each cell at the potentials that favour it least, of those that the two crystals allow. A relaxation has settled once its forces are under 0.12 eV/Å and the next step promises under 0.03 eV, or once they are under 0.35 eV/Å and two steps have gained under 0.03 eV.", "check_against_measurements": {"summary": "This method failed its comparison with measurements on such contacts. Against published hole barriers of 38 contacts on bare or terminated diamond, it was 0.62 eV off (root mean square), and 0.31 eV too high on average. The difference between two contacts or terminations was 0.66 eV off, which ties with the 0.67 eV of predicting none. Compounds and interface energies are unchecked. That comparison came before terminated faces were made to keep their order, and a rerun of most of those cases was no better. The calculated gap is 5.30 eV, against a measured 5.47 (as quoted by Baumann and Nemanich, Journal of Applied Physics 83, 2072, 1998). So these values are this method's, and aren't known to be a real contact's.", "properties": {}}, "notes": ["the interface energy includes the added atoms' binding, against their own gas or crystal, so it can be negative", "every interface is clean and at 0 K; the search lets the outer 3 to 4 Å of each crystal mix, which for a reactive metal can take up most or all of the contact, as that may be only 11 Å thick", "the search is short and can miss the lowest arrangement, and the barriers have no image lowering or band bending", "the k-mesh is shifted to leave out the zone's centre, so states at a band's very edge aren't sampled; a negative barrier means that the Fermi level lies in the band, and its size is rough", "VASP supplied the band edges' small steps from the k-mesh to the true extrema, and the spin–orbit shift", "each face has one terminating atom for each of its outer atoms, and the search favoured arrangements that keep that layer on it under the contact"], "electron_barrier_eV": 2.08, "hole_barrier_eV": 3.22, "hse06_band_gap_eV": 5.3, "interface_energy_J_per_m2": -2.84, "interface_energy_with_no_reservoir_J_per_m2": -2.84, "values_are": "means over the cells", "cells_without_a_result": 0, "barrier_standard_error_eV": 0.13, "barrier_standard_error_is": "from the 0.23 eV by which such a contact's cells usually scatter", "chemical_potentials_against_the_elements_eV": {"C": 0.0, "Pt": 0.0}, "cells": [{"contact_face": "(111)", "contact_strains_percent": [4.3, -4.2], "area_angstrom2": 53.8, "formula": "C192F24Pt48", "electron_barrier_eV": 2.06, "hole_barrier_eV": 3.23, "interface_energy_J_per_m2": -3.0, "k_mesh": [6, 4, 1], "largest_force_eV_per_angstrom": 0.192, "relaxation_settled": true, "thickest_mixed_layer_angstrom": 0.0, "contact_atoms": 48, "contact_atoms_over_3.6_angstrom_from_the_semiconductors": 48, "structure_from_the_learned_potential": {"lattice_angstrom": [[5.035, 0.0, 0.0], [0.0, 10.682, 0.0], [0.836, 2.518, 38.9]], "species": ["Pt", "Pt", "Pt", "Pt", "Pt", "Pt", "Pt", "Pt", "Pt", "Pt", "Pt", "Pt", "Pt", "Pt", "Pt", "Pt", "F", "F", "F", "F", "F", "F", "F", "F", "F", "F", "F", "F", "C", "C", "C", "C", "C", "C", "C", "C", "C", "C", "C", "C", "C", "C", "C", "C", "C", "C", "C", "C", "C", "C", "C", "C", "C", "C", "C", "C", "C", "C", "C", "C", "C", "C", "C", "C", "C", "C", "C", "C", "C", "C", "C", "C", "C", "C", "C", "C", "C", "C", "C", "C", "C", "C", "C", "C", "C", "C", "C", "C", "C", "C", "C", "C", "C", "C", "C", "C", "C", "C", "C", "C", "C", "C", "C", "C", "C", "C", "C", "C", "C", "C", "C", "C", "C", "C", "C", "C", "C", "C", "C", "C", "C", "C", "C", "C", "C", "C", "C", "C", "C", "C", "C", "C", "C", "C", "C", "C", "C", "C", "C", "C", "C", "C", "C", "C", "C", "C", "C", "C", "C", "C", "C", "C", "C", "C", "C", "C", "C", "C", "C", "C", "C", "C", "C", "C", "C", "C", "C", "C", "C", "C", "C", "C", "C", "C", "C", "C", "C", "C", "C", "C", "C", "C", "C", "C", "C", "C", "C", "C", "C", "C", "C", "C", "C", "C", "C", "C", "C", "C", "C", "C", "C", "C", "C", "C", "C", "C", "C", "C", "C", "C", "C", "C", "C", "C", "C", "C", "C", "C", "C", "C", "F", "F", "F", "F", "F", "F", "F", "F", "F", "F", "F", "F", "Pt", "Pt", "Pt", "Pt", "Pt", "Pt", "Pt", "Pt", "Pt", "Pt", "Pt", "Pt", "Pt", "Pt", "Pt", "Pt", "Pt", "Pt", "Pt", "Pt", "Pt", "Pt", "Pt", "Pt", "Pt", "Pt", "Pt", "Pt", "Pt", "Pt", "Pt", "Pt"], "cartesian_positions_angstrom": [[2.406, 2.208, -15.951], [4.923, 8.885, -15.952], [4.924, 6.214, -15.949], [2.404, 4.879, -15.948], [4.92, 0.873, -15.946], [2.404, 10.219, -15.945], [2.403, 7.548, -15.943], [4.922, 3.543, -15.943], [4.427, 7.553, -13.626], [1.906, 0.879, -13.625], [1.909, 3.545, -13.624], [4.424, 10.22, -13.622], [4.423, 4.886, -13.621], [1.91, 6.216, -13.615], [4.427, 2.212, -13.615], [1.906, 8.891, -13.616], [1.251, 4.86, -10.63], [3.782, 1.321, -10.634], [-0.008, 6.706, -10.639], [2.524, 3.168, -10.612], [1.248, 1.3, -10.642], [-0.004, 3.16, -10.632], [3.769, 8.426, -10.641], [5.043, 10.294, -10.633], [1.268, 8.422, -10.644], [2.512, 10.272, -10.635], [3.776, 4.862, -10.625], [2.521, 6.722, -10.618], [2.513, 2.637, -9.37], [3.777, 1.82, -9.376], [-0.001, 2.646, -9.382], [1.252, 5.372, -9.38], [-0.005, 6.21, -9.382], [1.256, 1.811, -9.386], [3.78, 8.936, -9.382], [3.777, 5.374, -9.374], [1.259, 8.93, -9.386], [5.04, 9.77, -9.387], [2.515, 6.201, -9.372], [2.514, 9.764, -9.382], [3.777, 0.878, -8.182], [2.515, 3.574, -8.174], [3.773, 4.435, -8.178], [5.038, 7.136, -8.18], [-0.001, 3.571, -8.184], [1.256, 4.438, -8.183], [3.777, 7.998, -8.185], [0.0, 0.012, -8.184], [1.254, 8.002, -8.184], [2.515, 0.015, -8.185], [2.514, 7.14, -8.177], [1.253, 0.883, -8.183], [3.775, 1.784, -6.924], [3.771, 5.344, -6.918], [-0.005, 2.671, -6.922], [1.254, 5.341, -6.922], [5.036, 9.79, -6.924], [3.782, 8.897, -6.919], [1.259, 8.9, -6.919], [2.51, 6.229, -6.92], [2.514, 2.666, -6.918], [-0.005, 6.23, -6.926], [2.52, 9.791, -6.922], [1.255, 1.786, -6.922], [1.26, 8.004, -5.661], [0.004, 7.115, -5.661], [3.774, 4.453, -5.657], [3.774, 0.89, -5.665], [-0.003, -0.001, -5.662], [1.256, 4.451, -5.662], [2.52, 7.12, -5.662], [-0.004, 3.564, -5.665], [3.78, 8.004, -5.661], [2.517, 0.002, -5.661], [2.517, 3.565, -5.661], [1.257, 0.889, -5.663], [1.253, 8.901, -4.404], [3.776, 1.781, -4.403], [5.036, 6.228, -4.398], [1.259, 5.335, -4.399], [2.513, 9.791, -4.403], [2.517, 6.228, -4.401], [3.777, 5.339, -4.398], [0.003, 2.671, -4.404], [-0.004, 9.791, -4.399], [3.773, 8.901, -4.402], [1.262, 1.78, -4.402], [2.518, 2.669, -4.405], [0.0, 7.121, -3.147], [3.777, 4.451, -3.147], [0.0, 0.0, -3.147], [3.777, 8.011, -3.147], [0.0, 3.561, -3.147], [3.777, 0.89, -3.147], [2.518, 7.121, -3.147], [1.259, 4.451, -3.147], [2.518, 0.0, -3.147], [1.259, 8.011, -3.147], [2.518, 3.561, -3.147], [1.259, 0.89, -3.147], [1.259, 8.902, -1.888], [0.0, 6.231, -1.888], [1.259, 1.78, -1.888], [0.0, 9.792, -1.888], [1.259, 5.341, -1.888], [0.0, 2.67, -1.888], [3.777, 8.902, -1.888], [2.518, 6.231, -1.888], [3.777, 1.78, -1.888], [2.518, 9.792, -1.888], [3.777, 5.341, -1.888], [2.518, 2.67, -1.888], [2.518, 0.0, -0.629], [1.259, 8.011, -0.629], [2.518, 3.561, -0.629], [1.259, 0.89, -0.629], [2.518, 7.121, -0.629], [1.259, 4.451, -0.629], [0.0, 0.0, -0.629], [3.777, 8.011, -0.629], [0.0, 3.561, -0.629], [3.777, 0.89, -0.629], [0.0, 7.121, -0.629], [3.777, 4.451, -0.629], [3.777, 1.78, 0.629], [2.518, 9.792, 0.629], [3.777, 5.341, 0.629], [2.518, 2.67, 0.629], [3.777, 8.902, 0.629], [2.518, 6.231, 0.629], [1.259, 1.78, 0.629], [0.0, 9.792, 0.629], [1.259, 5.341, 0.629], [0.0, 2.67, 0.629], [1.259, 8.902, 0.629], [0.0, 6.231, 0.629], [0.0, 3.561, 1.888], [3.777, 0.89, 1.888], [0.0, 7.121, 1.888], [3.777, 4.451, 1.888], [0.0, 0.0, 1.888], [3.777, 8.011, 1.888], [2.518, 3.561, 1.888], [1.259, 0.89, 1.888], [2.518, 7.121, 1.888], [1.259, 4.451, 1.888], [2.518, 0.0, 1.888], [1.259, 8.011, 1.888], [1.259, 5.341, 3.147], [0.0, 2.67, 3.147], [1.259, 8.902, 3.147], [0.0, 6.231, 3.147], [1.259, 1.78, 3.147], [0.0, 9.792, 3.147], [3.777, 5.341, 3.147], [2.518, 2.67, 3.147], [3.777, 8.902, 3.147], [2.518, 6.231, 3.147], [3.777, 1.78, 3.147], [2.518, 9.792, 3.147], [1.255, 4.453, 4.402], [3.778, 0.891, 4.403], [-0.005, 3.56, 4.402], [2.523, 7.12, 4.4], [0.002, 7.116, 4.403], [3.774, 4.454, 4.404], [1.259, 0.892, 4.406], [5.038, 10.683, 4.407], [1.262, 8.013, 4.402], [3.78, 8.013, 4.402], [2.518, 0.001, 4.398], [2.516, 3.562, 4.404], [1.258, 5.344, 5.668], [1.26, 1.791, 5.662], [-0.004, 2.677, 5.669], [2.518, 2.677, 5.667], [3.774, 1.785, 5.664], [2.518, 9.786, 5.664], [1.256, 8.901, 5.663], [-0.002, 6.231, 5.661], [-0.0, 9.787, 5.663], [3.778, 5.343, 5.666], [2.518, 6.232, 5.659], [3.78, 8.894, 5.666], [0.004, -0.002, 6.925], [2.518, 3.566, 6.926], [3.773, 0.888, 6.924], [1.262, 0.891, 6.919], [2.515, -0.001, 6.924], [3.777, 4.447, 6.928], [3.778, 8.003, 6.924], [0.0, 3.567, 6.931], [0.0, 7.116, 6.921], [2.518, 7.121, 6.92], [1.256, 8.008, 6.921], [1.258, 4.45, 6.926], [1.258, 1.794, 8.181], [2.515, 9.776, 8.182], [3.776, 1.795, 8.183], [-0.001, 6.213, 8.184], [3.774, 8.91, 8.177], [1.256, 8.915, 8.18], [1.258, 5.354, 8.186], [2.519, 6.216, 8.183], [-0.003, 2.658, 8.182], [2.518, 2.657, 8.183], [3.778, 5.354, 8.183], [-0.001, 9.781, 8.188], [2.522, 0.03, 9.38], [3.78, 7.989, 9.384], [1.258, 0.854, 9.375], [1.258, 7.985, 9.377], [1.257, 4.417, 9.376], [3.778, 0.864, 9.378], [0.001, 7.154, 9.38], [3.775, 4.424, 9.379], [2.519, 3.593, 9.379], [2.518, 7.155, 9.381], [-0.005, 3.591, 9.382], [5.032, 0.026, 9.389], [3.766, 4.949, 10.624], [1.258, 8.505, 10.622], [1.26, 1.383, 10.622], [3.775, 1.38, 10.633], [3.778, 8.503, 10.634], [0.008, 6.644, 10.638], [1.262, 4.949, 10.62], [2.526, 10.198, 10.641], [-0.004, 10.21, 10.659], [2.519, 3.088, 10.635], [0.001, 3.091, 10.649], [2.52, 6.646, 10.64], [2.386, 3.39, 13.612], [-0.13, 7.393, 13.612], [2.39, 0.714, 13.614], [-0.13, 4.719, 13.617], [-0.129, 10.066, 13.618], [2.386, 6.059, 13.622], [2.392, 8.726, 13.623], [-0.13, 2.052, 13.625], [1.922, 2.053, 15.946], [4.44, 8.729, 15.947], [4.439, 6.059, 15.948], [1.92, 4.723, 15.948], [1.921, 10.064, 15.951], [4.437, 3.388, 15.954], [4.438, 0.717, 15.954], [1.92, 7.394, 15.956], [4.041, 2.053, 18.281], [1.524, 0.718, 18.276], [4.041, 4.724, 18.278], [1.523, 3.388, 18.277], [4.041, 7.394, 18.276], [1.523, 6.058, 18.28], [4.041, 10.064, 18.279], [1.523, 8.729, 18.28], [3.65, 3.388, 20.626], [1.133, 2.054, 20.624], [3.651, 6.059, 20.624], [1.132, 4.724, 20.628], [3.651, 8.73, 20.627], [1.132, 7.394, 20.627], [3.65, 0.718, 20.628], [1.133, 10.064, 20.624]]}, "structure_relaxed_in_r2scan": {"lattice_angstrom": [[5.035, 0.0, 0.0], [0.0, 10.682, 0.0], [1.082, 2.516, 39.554]], "species": ["Pt", "Pt", "Pt", "Pt", "Pt", "Pt", "Pt", "Pt", "Pt", "Pt", "Pt", "Pt", "Pt", "Pt", "Pt", "Pt", "F", "F", "F", "F", "F", "F", "F", "F", "F", "F", "F", "F", "C", "C", "C", "C", "C", "C", "C", "C", "C", "C", "C", "C", "C", "C", "C", "C", "C", "C", "C", "C", "C", "C", "C", "C", "C", "C", "C", "C", "C", "C", "C", "C", "C", "C", "C", "C", "C", "C", "C", "C", "C", "C", "C", "C", "C", "C", "C", "C", "C", "C", "C", "C", "C", "C", "C", "C", "C", "C", "C", "C", "C", "C", "C", "C", "C", "C", "C", "C", "C", "C", "C", "C", "C", "C", "C", "C", "C", "C", "C", "C", "C", "C", "C", "C", "C", "C", "C", "C", "C", "C", "C", "C", "C", "C", "C", "C", "C", "C", "C", "C", "C", "C", "C", "C", "C", "C", "C", "C", "C", "C", "C", "C", "C", "C", "C", "C", "C", "C", "C", "C", "C", "C", "C", "C", "C", "C", "C", "C", "C", "C", "C", "C", "C", "C", "C", "C", "C", "C", "C", "C", "C", "C", "C", "C", "C", "C", "C", "C", "C", "C", "C", "C", "C", "C", "C", "C", "C", "C", "C", "C", "C", "C", "C", "C", "C", "C", "C", "C", "C", "C", "C", "C", "C", "C", "C", "C", "C", "C", "C", "C", "C", "C", "C", "C", "C", "C", "C", "C", "C", "C", "C", "C", "F", "F", "F", "F", "F", "F", "F", "F", "F", "F", "F", "F", "Pt", "Pt", "Pt", "Pt", "Pt", "Pt", "Pt", "Pt", "Pt", "Pt", "Pt", "Pt", "Pt", "Pt", "Pt", "Pt", "Pt", "Pt", "Pt", "Pt", "Pt", "Pt", "Pt", "Pt", "Pt", "Pt", "Pt", "Pt", "Pt", "Pt", "Pt", "Pt"], "cartesian_positions_angstrom": [[2.43, 2.207, -16.297], [4.947, 8.883, -16.296], [4.948, 6.213, -16.296], [2.431, 4.877, -16.296], [4.947, 0.872, -16.296], [2.43, 10.218, -16.296], [2.43, 7.548, -16.296], [4.948, 3.542, -16.296], [4.429, 7.548, -13.968], [1.914, 0.871, -13.968], [1.91, 3.542, -13.968], [4.429, 10.218, -13.968], [4.433, 4.877, -13.967], [1.914, 6.213, -13.967], [4.429, 2.207, -13.968], [1.911, 8.883, -13.968], [1.258, 4.871, -10.629], [3.777, 1.302, -10.626], [-0.003, 6.718, -10.622], [2.521, 3.153, -10.623], [1.258, 1.307, -10.625], [-0.0, 3.154, -10.621], [3.78, 8.422, -10.628], [5.038, 10.273, -10.62], [1.26, 8.425, -10.626], [2.519, 10.274, -10.622], [3.774, 4.861, -10.626], [2.519, 6.716, -10.622], [2.519, 2.645, -9.38], [3.777, 1.808, -9.382], [0.0, 2.645, -9.38], [1.258, 5.371, -9.383], [-0.002, 6.207, -9.381], [1.26, 1.81, -9.38], [3.778, 8.927, -9.383], [3.775, 5.369, -9.384], [1.26, 8.927, -9.381], [5.037, 9.764, -9.378], [2.518, 6.207, -9.381], [2.519, 9.763, -9.381], [3.778, 0.878, -8.181], [2.518, 3.574, -8.181], [3.777, 4.439, -8.185], [5.035, 7.134, -8.18], [0.0, 3.574, -8.179], [1.259, 4.438, -8.185], [3.777, 7.999, -8.181], [0.002, 0.013, -8.179], [1.259, 7.998, -8.18], [2.52, 0.012, -8.182], [2.518, 7.134, -8.181], [1.261, 0.878, -8.182], [3.776, 1.782, -6.923], [3.778, 5.341, -6.925], [0.0, 2.669, -6.923], [1.261, 5.341, -6.927], [5.036, 9.791, -6.922], [3.776, 8.903, -6.923], [1.259, 8.902, -6.923], [2.52, 6.23, -6.924], [2.518, 2.673, -6.922], [0.002, 6.23, -6.923], [2.517, 9.792, -6.924], [1.26, 1.782, -6.924], [1.258, 8.011, -5.665], [-0.002, 7.121, -5.665], [3.777, 4.451, -5.666], [3.777, 0.889, -5.666], [0.002, 0.001, -5.665], [1.258, 4.454, -5.666], [2.517, 7.121, -5.665], [0.001, 3.561, -5.664], [3.775, 8.012, -5.664], [2.518, -0.001, -5.664], [2.516, 3.562, -5.664], [1.26, 0.892, -5.666], [1.259, 8.901, -4.406], [3.776, 1.779, -4.407], [5.035, 6.23, -4.406], [1.259, 5.341, -4.406], [2.518, 9.791, -4.405], [2.518, 6.23, -4.406], [3.777, 5.34, -4.406], [-0.002, 2.67, -4.406], [0.0, 9.792, -4.406], [3.777, 8.902, -4.406], [1.258, 1.781, -4.406], [2.518, 2.67, -4.406], [0.0, 7.121, -3.147], [3.777, 4.451, -3.147], [0.0, 0.0, -3.147], [3.777, 8.011, -3.147], [0.0, 3.561, -3.147], [3.777, 0.89, -3.147], [2.518, 7.121, -3.147], [1.259, 4.451, -3.147], [2.518, 0.0, -3.147], [1.259, 8.011, -3.147], [2.518, 3.561, -3.147], [1.259, 0.89, -3.147], [1.259, 8.902, -1.888], [0.0, 6.231, -1.888], [1.259, 1.78, -1.888], [0.0, 9.792, -1.888], [1.259, 5.341, -1.888], [0.0, 2.67, -1.888], [3.777, 8.902, -1.888], [2.518, 6.231, -1.888], [3.777, 1.78, -1.888], [2.518, 9.792, -1.888], [3.777, 5.341, -1.888], [2.518, 2.67, -1.888], [2.518, 0.0, -0.629], [1.259, 8.011, -0.629], [2.518, 3.561, -0.629], [1.259, 0.89, -0.629], [2.518, 7.121, -0.629], [1.259, 4.451, -0.629], [0.0, 0.0, -0.629], [3.777, 8.011, -0.629], [0.0, 3.561, -0.629], [3.777, 0.89, -0.629], [0.0, 7.121, -0.629], [3.777, 4.451, -0.629], [3.777, 1.78, 0.629], [2.518, 9.792, 0.629], [3.777, 5.341, 0.629], [2.518, 2.67, 0.629], [3.777, 8.902, 0.629], [2.518, 6.231, 0.629], [1.259, 1.78, 0.629], [0.0, 9.792, 0.629], [1.259, 5.341, 0.629], [0.0, 2.67, 0.629], [1.259, 8.902, 0.629], [0.0, 6.231, 0.629], [0.0, 3.561, 1.888], [3.777, 0.89, 1.888], [0.0, 7.121, 1.888], [3.777, 4.451, 1.888], [0.0, 0.0, 1.888], [3.777, 8.011, 1.888], [2.518, 3.561, 1.888], [1.259, 0.89, 1.888], [2.518, 7.121, 1.888], [1.259, 4.451, 1.888], [2.518, 0.0, 1.888], [1.259, 8.011, 1.888], [1.259, 5.341, 3.147], [0.0, 2.67, 3.147], [1.259, 8.902, 3.147], [0.0, 6.231, 3.147], [1.259, 1.78, 3.147], [0.0, 9.792, 3.147], [3.777, 5.341, 3.147], [2.518, 2.67, 3.147], [3.777, 8.902, 3.147], [2.518, 6.231, 3.147], [3.777, 1.78, 3.147], [2.518, 9.792, 3.147], [1.26, 4.45, 4.406], [3.778, 0.89, 4.405], [0.001, 3.561, 4.406], [2.517, 7.121, 4.406], [-0.0, 7.121, 4.406], [3.777, 4.449, 4.405], [1.258, 0.89, 4.406], [5.036, 10.681, 4.406], [1.258, 8.011, 4.406], [3.776, 8.011, 4.406], [2.518, 0.002, 4.405], [2.518, 3.56, 4.406], [1.258, 5.34, 5.664], [1.259, 1.781, 5.665], [0.0, 2.67, 5.664], [2.519, 2.67, 5.664], [3.777, 1.779, 5.665], [2.518, 9.794, 5.663], [1.26, 8.902, 5.664], [-0.001, 6.23, 5.664], [0.0, 9.792, 5.665], [3.776, 5.34, 5.663], [2.517, 6.231, 5.665], [3.776, 8.902, 5.665], [-0.0, 0.0, 6.923], [2.518, 3.56, 6.923], [3.775, 0.888, 6.923], [1.259, 0.889, 6.922], [2.517, -0.002, 6.925], [3.777, 4.451, 6.923], [3.776, 8.011, 6.924], [0.001, 3.561, 6.923], [-0.0, 7.122, 6.922], [2.517, 7.121, 6.924], [1.259, 8.012, 6.924], [1.26, 4.451, 6.924], [1.258, 1.791, 8.182], [2.518, 9.779, 8.184], [3.776, 1.79, 8.182], [-0.0, 6.22, 8.18], [3.777, 8.914, 8.183], [1.259, 8.915, 8.182], [1.259, 5.354, 8.183], [2.518, 6.219, 8.182], [-0.001, 2.656, 8.179], [2.518, 2.656, 8.18], [3.777, 5.353, 8.182], [-0.0, 9.779, 8.181], [2.517, 0.027, 9.381], [3.776, 7.984, 9.382], [1.258, 0.861, 9.382], [1.258, 7.986, 9.382], [1.258, 4.42, 9.38], [3.776, 0.861, 9.383], [0.0, 7.15, 9.377], [3.776, 4.42, 9.38], [2.517, 3.585, 9.379], [2.517, 7.151, 9.38], [-0.0, 3.586, 9.377], [5.035, 0.027, 9.379], [3.778, 4.923, 10.626], [1.26, 8.489, 10.627], [1.256, 1.364, 10.628], [3.775, 1.366, 10.628], [3.774, 8.489, 10.627], [-0.0, 6.64, 10.619], [1.259, 4.922, 10.626], [2.518, 10.192, 10.622], [0.003, 10.196, 10.62], [2.515, 3.071, 10.619], [-0.001, 3.075, 10.619], [2.516, 6.641, 10.622], [2.366, 3.388, 13.943], [-0.151, 7.394, 13.943], [2.368, 0.718, 13.943], [-0.15, 4.724, 13.944], [-0.151, 10.064, 13.943], [2.369, 6.059, 13.944], [2.366, 8.73, 13.943], [-0.15, 2.053, 13.944], [1.818, 2.053, 16.266], [4.336, 8.729, 16.265], [4.336, 6.058, 16.266], [1.817, 4.723, 16.266], [1.818, 10.064, 16.266], [4.335, 3.388, 16.266], [4.336, 0.718, 16.266], [1.818, 7.394, 16.266], [4.016, 2.053, 18.588], [1.498, 0.718, 18.588], [4.015, 4.723, 18.588], [1.497, 3.388, 18.588], [4.016, 7.394, 18.588], [1.498, 6.058, 18.588], [4.016, 10.064, 18.588], [1.498, 8.729, 18.588], [3.775, 3.388, 20.929], [1.257, 2.053, 20.93], [3.775, 6.058, 20.93], [1.257, 4.723, 20.93], [3.776, 8.729, 20.93], [1.258, 7.393, 20.93], [3.775, 0.717, 20.93], [1.258, 10.064, 20.93]]}}, {"contact_face": "(111)", "contact_strains_percent": [4.3, 2.2], "area_angstrom2": 35.9, "formula": "C128F16Pt35", "electron_barrier_eV": 2.04, "hole_barrier_eV": 3.25, "interface_energy_J_per_m2": -2.8, "k_mesh": [6, 4, 1], "largest_force_eV_per_angstrom": 0.212, "relaxation_settled": true, "thickest_mixed_layer_angstrom": 0.0, "contact_atoms": 35, "contact_atoms_over_3.6_angstrom_from_the_semiconductors": 35, "structure_from_the_learned_potential": {"lattice_angstrom": [[-5.035, 0.0, 0.0], [-2.518, -7.121, 0.0], [1.214, -0.847, 40.289]], "species": ["Pt", "Pt", "Pt", "Pt", "Pt", "Pt", "Pt", "Pt", "Pt", "Pt", "F", "F", "F", "F", "F", "F", "F", "F", "C", "C", "C", "C", "C", "C", "C", "C", "C", "C", "C", "C", "C", "C", "C", "C", "C", "C", "C", "C", "C", "C", "C", "C", "C", "C", "C", "C", "C", "C", "C", "C", "C", "C", "C", "C", "C", "C", "C", "C", "C", "C", "C", "C", "C", "C", "C", "C", "C", "C", "C", "C", "C", "C", "C", "C", "C", "C", "C", "C", "C", "C", "C", "C", "C", "C", "C", "C", "C", "C", "C", "C", "C", "C", "C", "C", "C", "C", "C", "C", "C", "C", "C", "C", "C", "C", "C", "C", "C", "C", "C", "C", "C", "C", "C", "C", "C", "C", "C", "C", "C", "C", "C", "C", "C", "C", "C", "C", "C", "C", "C", "C", "C", "C", "C", "C", "C", "C", "C", "C", "C", "C", "C", "C", "C", "C", "C", "C", "F", "F", "F", "F", "F", "F", "F", "F", "Pt", "Pt", "Pt", "Pt", "Pt", "Pt", "Pt", "Pt", "Pt", "Pt", "Pt", "Pt", "Pt", "Pt", "Pt", "Pt", "Pt", "Pt", "Pt", "Pt", "Pt", "Pt", "Pt", "Pt", "Pt"], "cartesian_positions_angstrom": [[-4.267, -1.648, -15.783], [-4.264, -4.495, -15.783], [-6.78, -5.921, -15.779], [-1.743, -0.222, -15.779], [-1.742, -3.071, -15.777], [-3.403, -3.068, -13.597], [-3.396, -0.23, -13.594], [-3.391, -5.91, -13.592], [-5.913, -4.502, -13.588], [-0.878, -1.643, -13.583], [-2.502, -0.402, -10.632], [-1.259, -2.261, -10.63], [-5.042, -3.964, -10.62], [-6.29, -5.826, -10.622], [-3.79, -2.255, -10.638], [-5.043, -0.4, -10.618], [-3.788, -5.804, -10.646], [-2.525, -3.965, -10.629], [-2.514, -0.917, -9.382], [-5.041, -4.481, -9.373], [-2.521, -4.481, -9.382], [-6.296, -5.308, -9.375], [-3.782, -5.308, -9.384], [-3.777, -1.746, -9.378], [-1.26, -1.752, -9.375], [-5.04, -0.922, -9.368], [-3.776, -6.241, -8.184], [-5.036, -3.548, -8.176], [-5.037, -7.11, -8.182], [-3.778, -2.683, -8.181], [-6.298, -6.247, -8.181], [-1.259, -2.686, -8.178], [-2.518, -3.553, -8.182], [-2.52, -7.108, -8.176], [-3.775, -5.343, -6.92], [-1.261, -1.782, -6.918], [-2.513, -4.454, -6.921], [-6.29, -5.344, -6.921], [-2.517, -0.89, -6.919], [-5.035, -4.452, -6.919], [-3.775, -1.78, -6.92], [-5.036, -0.893, -6.922], [-3.775, -6.229, -5.659], [-6.287, -6.229, -5.662], [-2.516, -3.564, -5.664], [-1.258, -2.67, -5.66], [-5.031, -7.124, -5.663], [-7.549, -7.12, -5.663], [-5.035, -3.562, -5.662], [-3.775, -2.672, -5.665], [-3.777, -5.338, -4.404], [-5.035, -0.895, -4.406], [-2.518, -4.455, -4.406], [-6.293, -5.337, -4.402], [-1.259, -1.779, -4.404], [-5.034, -4.453, -4.405], [-3.772, -1.779, -4.406], [-2.514, -0.89, -4.405], [-5.036, -3.561, -3.147], [-6.294, -6.231, -3.147], [-2.518, -3.561, -3.147], [-3.777, -6.231, -3.147], [-2.518, 0.0, -3.147], [-3.777, -2.67, -3.147], [0.0, 0.0, -3.147], [-1.259, -2.67, -3.147], [-3.777, -1.78, -1.888], [-5.036, -4.451, -1.888], [-1.259, -1.78, -1.888], [-2.518, -4.451, -1.888], [-3.777, -5.341, -1.888], [-2.518, -0.89, -1.888], [-6.294, -5.341, -1.888], [-5.036, -0.89, -1.888], [-2.518, 0.0, -0.629], [-3.777, -2.67, -0.629], [0.0, 0.0, -0.629], [-1.259, -2.67, -0.629], [-2.518, -3.561, -0.629], [-3.777, -6.231, -0.629], [-5.036, -3.561, -0.629], [-6.294, -6.231, -0.629], [-3.777, -5.341, 0.629], [-2.518, -0.89, 0.629], [-6.294, -5.341, 0.629], [-5.036, -0.89, 0.629], [-1.259, -1.78, 0.629], [-2.518, -4.451, 0.629], [-3.777, -1.78, 0.629], [-5.036, -4.451, 0.629], [-2.518, -3.561, 1.888], [-3.777, -6.231, 1.888], [-5.036, -3.561, 1.888], [-6.294, -6.231, 1.888], [0.0, 0.0, 1.888], [-1.259, -2.67, 1.888], [-2.518, 0.0, 1.888], [-3.777, -2.67, 1.888], [-1.259, -1.78, 3.147], [-2.518, -4.451, 3.147], [-3.777, -1.78, 3.147], [-5.036, -4.451, 3.147], [-6.294, -5.341, 3.147], [-5.036, -0.89, 3.147], [-3.777, -5.341, 3.147], [-2.518, -0.89, 3.147], [-2.516, -3.558, 4.405], [-1.26, -2.671, 4.407], [-3.779, -6.238, 4.406], [-7.551, -7.12, 4.408], [-5.038, -3.559, 4.406], [-5.042, -7.117, 4.401], [-6.297, -6.23, 4.408], [-3.777, -2.675, 4.402], [-2.522, -4.449, 5.664], [-3.782, -5.34, 5.663], [-1.262, -1.777, 5.66], [-5.044, -4.45, 5.665], [-5.036, -0.891, 5.664], [-6.301, -5.344, 5.666], [-2.524, -0.884, 5.663], [-3.779, -1.786, 5.663], [-3.78, -6.228, 6.916], [-3.787, -2.671, 6.921], [-2.519, 0.004, 6.924], [-5.043, -3.558, 6.921], [-2.525, -3.554, 6.921], [-1.265, -2.663, 6.922], [-7.558, -7.122, 6.921], [-6.299, -6.229, 6.925], [-3.786, -1.761, 8.174], [-5.046, -0.901, 8.184], [-3.787, -5.324, 8.173], [-6.302, -5.326, 8.183], [-1.268, -1.762, 8.185], [-2.527, -0.902, 8.18], [-5.046, -4.463, 8.176], [-2.528, -4.462, 8.18], [-3.786, -6.256, 9.371], [-1.261, -2.7, 9.377], [-7.562, -7.085, 9.38], [-2.523, -3.526, 9.378], [-5.038, -3.532, 9.373], [-3.784, -2.697, 9.368], [-6.301, -6.257, 9.381], [-5.041, -7.09, 9.377], [-1.259, -2.179, 10.627], [-3.783, -5.746, 10.624], [-6.303, -5.739, 10.632], [-2.532, -4.029, 10.64], [-3.787, -2.172, 10.619], [-5.05, -0.47, 10.639], [-5.032, -4.032, 10.632], [-2.523, -0.479, 10.632], [-7.318, -6.755, 13.589], [-2.272, -3.902, 13.592], [-4.788, -2.486, 13.593], [-2.271, -1.06, 13.601], [-4.8, -5.337, 13.603], [-6.463, -5.339, 15.783], [-1.418, -2.49, 15.784], [-3.941, -1.065, 15.785], [-3.937, -3.915, 15.787], [-3.94, -6.763, 15.79], [-0.569, -1.07, 17.955], [-5.607, -6.766, 17.955], [-3.088, -5.342, 17.956], [-5.604, -3.918, 17.953], [-3.085, -2.493, 17.954], [-4.755, -2.494, 20.147], [-2.238, -1.07, 20.148], [-7.275, -6.766, 20.148], [-4.757, -5.343, 20.148], [-2.237, -3.918, 20.147], [-3.907, -3.919, 22.339], [-1.388, -2.495, 22.341], [-3.907, -1.069, 22.34], [-3.908, -6.768, 22.341], [-6.424, -5.342, 22.34]]}, "structure_relaxed_in_r2scan": {"lattice_angstrom": [[-5.035, 0.0, 0.0], [-2.518, -7.121, 0.0], [1.231, -0.858, 40.923]], "species": ["Pt", "Pt", "Pt", "Pt", "Pt", "Pt", "Pt", "Pt", "Pt", "Pt", "F", "F", "F", "F", "F", "F", "F", "F", "C", "C", "C", "C", "C", "C", "C", "C", "C", "C", "C", "C", "C", "C", "C", "C", "C", "C", "C", "C", "C", "C", "C", "C", "C", "C", "C", "C", "C", "C", "C", "C", "C", "C", "C", "C", "C", "C", "C", "C", "C", "C", "C", "C", "C", "C", "C", "C", "C", "C", "C", "C", "C", "C", "C", "C", "C", "C", "C", "C", "C", "C", "C", "C", "C", "C", "C", "C", "C", "C", "C", "C", "C", "C", "C", "C", "C", "C", "C", "C", "C", "C", "C", "C", "C", "C", "C", "C", "C", "C", "C", "C", "C", "C", "C", "C", "C", "C", "C", "C", "C", "C", "C", "C", "C", "C", "C", "C", "C", "C", "C", "C", "C", "C", "C", "C", "C", "C", "C", "C", "C", "C", "C", "C", "C", "C", "C", "C", "F", "F", "F", "F", "F", "F", "F", "F", "Pt", "Pt", "Pt", "Pt", "Pt", "Pt", "Pt", "Pt", "Pt", "Pt", "Pt", "Pt", "Pt", "Pt", "Pt", "Pt", "Pt", "Pt", "Pt", "Pt", "Pt", "Pt", "Pt", "Pt", "Pt"], "cartesian_positions_angstrom": [[-4.268, -1.633, -16.172], [-4.268, -4.481, -16.172], [-6.784, -5.906, -16.171], [-1.749, -0.209, -16.171], [-1.75, -3.057, -16.171], [-3.378, -3.064, -13.972], [-3.379, -0.216, -13.972], [-3.376, -5.912, -13.972], [-5.895, -4.489, -13.971], [-0.859, -1.64, -13.971], [-2.516, -0.415, -10.625], [-1.257, -2.267, -10.622], [-5.036, -3.973, -10.621], [-6.299, -5.824, -10.619], [-3.772, -2.253, -10.62], [-5.034, -0.416, -10.624], [-3.78, -5.825, -10.623], [-2.517, -3.969, -10.622], [-2.515, -0.918, -9.382], [-5.037, -4.478, -9.378], [-2.519, -4.48, -9.381], [-6.295, -5.315, -9.378], [-3.779, -5.315, -9.382], [-3.776, -1.751, -9.377], [-1.257, -1.755, -9.382], [-5.035, -0.917, -9.38], [-3.777, -6.244, -8.183], [-5.037, -3.546, -8.18], [-5.035, -7.11, -8.182], [-3.778, -2.682, -8.179], [-6.293, -6.244, -8.179], [-1.26, -2.681, -8.181], [-2.518, -3.547, -8.183], [-2.517, -7.107, -8.182], [-3.774, -5.341, -6.925], [-1.257, -1.779, -6.923], [-2.517, -4.45, -6.925], [-6.293, -5.339, -6.923], [-2.516, -0.89, -6.922], [-5.033, -4.452, -6.924], [-3.776, -1.777, -6.922], [-5.034, -0.889, -6.924], [-3.775, -6.23, -5.665], [-6.292, -6.23, -5.665], [-2.516, -3.561, -5.665], [-1.257, -2.67, -5.665], [-5.033, -7.121, -5.664], [-7.551, -7.121, -5.664], [-5.034, -3.562, -5.665], [-3.775, -2.671, -5.666], [-3.776, -5.342, -4.406], [-5.034, -0.89, -4.406], [-2.517, -4.451, -4.406], [-6.294, -5.34, -4.406], [-1.258, -1.781, -4.406], [-5.034, -4.451, -4.406], [-3.776, -1.781, -4.406], [-2.517, -0.891, -4.405], [-5.036, -3.561, -3.147], [-6.294, -6.231, -3.147], [-2.518, -3.561, -3.147], [-3.777, -6.231, -3.147], [-2.518, 0.0, -3.147], [-3.777, -2.67, -3.147], [0.0, 0.0, -3.147], [-1.259, -2.67, -3.147], [-3.777, -1.78, -1.888], [-5.036, -4.451, -1.888], [-1.259, -1.78, -1.888], [-2.518, -4.451, -1.888], [-3.777, -5.341, -1.888], [-2.518, -0.89, -1.888], [-6.294, -5.341, -1.888], [-5.036, -0.89, -1.888], [-2.518, 0.0, -0.629], [-3.777, -2.67, -0.629], [0.0, 0.0, -0.629], [-1.259, -2.67, -0.629], [-2.518, -3.561, -0.629], [-3.777, -6.231, -0.629], [-5.036, -3.561, -0.629], [-6.294, -6.231, -0.629], [-3.777, -5.341, 0.629], [-2.518, -0.89, 0.629], [-6.294, -5.341, 0.629], [-5.036, -0.89, 0.629], [-1.259, -1.78, 0.629], [-2.518, -4.451, 0.629], [-3.777, -1.78, 0.629], [-5.036, -4.451, 0.629], [-2.518, -3.561, 1.888], [-3.777, -6.231, 1.888], [-5.036, -3.561, 1.888], [-6.294, -6.231, 1.888], [0.0, 0.0, 1.888], [-1.259, -2.67, 1.888], [-2.518, 0.0, 1.888], [-3.777, -2.67, 1.888], [-1.259, -1.78, 3.147], [-2.518, -4.451, 3.147], [-3.777, -1.78, 3.147], [-5.036, -4.451, 3.147], [-6.294, -5.341, 3.147], [-5.036, -0.89, 3.147], [-3.777, -5.341, 3.147], [-2.518, -0.89, 3.147], [-2.517, -3.56, 4.405], [-1.258, -2.669, 4.406], [-3.776, -6.23, 4.406], [-7.553, -7.122, 4.405], [-5.036, -3.561, 4.405], [-5.034, -7.121, 4.405], [-6.294, -6.231, 4.405], [-3.777, -2.67, 4.405], [-2.516, -4.45, 5.663], [-3.776, -5.34, 5.665], [-1.259, -1.779, 5.665], [-5.036, -4.451, 5.664], [-5.034, -0.891, 5.664], [-6.294, -5.342, 5.664], [-2.518, -0.889, 5.664], [-3.776, -1.782, 5.665], [-3.775, -6.232, 6.923], [-3.776, -2.672, 6.924], [-2.517, 0.002, 6.922], [-5.035, -3.561, 6.922], [-2.517, -3.56, 6.922], [-1.258, -2.671, 6.922], [-7.552, -7.121, 6.922], [-6.294, -6.231, 6.924], [-3.777, -1.766, 8.18], [-5.036, -0.901, 8.18], [-3.777, -5.327, 8.18], [-6.294, -5.328, 8.183], [-1.258, -1.768, 8.18], [-2.516, -0.903, 8.178], [-5.036, -4.462, 8.18], [-2.517, -4.463, 8.179], [-3.774, -6.262, 9.376], [-1.259, -2.697, 9.38], [-7.551, -7.097, 9.38], [-2.518, -3.531, 9.375], [-5.036, -3.532, 9.378], [-3.778, -2.697, 9.378], [-6.292, -6.261, 9.38], [-5.034, -7.096, 9.376], [-1.259, -2.196, 10.626], [-3.773, -5.766, 10.623], [-6.294, -5.762, 10.627], [-2.522, -4.041, 10.616], [-3.78, -2.197, 10.625], [-5.032, -0.49, 10.62], [-5.03, -4.042, 10.619], [-2.514, -0.487, 10.617], [-7.345, -6.76, 13.885], [-2.31, -3.912, 13.885], [-4.827, -2.49, 13.885], [-2.308, -1.065, 13.886], [-4.827, -5.338, 13.886], [-6.454, -5.345, 16.082], [-1.417, -2.496, 16.083], [-3.935, -1.073, 16.082], [-3.935, -3.921, 16.083], [-3.935, -6.769, 16.083], [-0.544, -1.073, 18.241], [-5.58, -6.77, 18.24], [-3.062, -5.346, 18.242], [-5.58, -3.922, 18.241], [-3.062, -2.497, 18.241], [-4.744, -2.494, 20.415], [-2.226, -1.07, 20.415], [-7.262, -6.766, 20.415], [-4.744, -5.342, 20.415], [-2.226, -3.918, 20.416], [-3.909, -3.915, 22.59], [-1.39, -2.49, 22.591], [-3.908, -1.066, 22.59], [-3.908, -6.763, 22.591], [-6.426, -5.339, 22.591]]}}, {"contact_face": "(100)", "contact_strains_percent": [1.0, -4.7], "area_angstrom2": 44.8, "formula": "C150F20Pt42", "electron_barrier_eV": 2.12, "hole_barrier_eV": 3.18, "interface_energy_J_per_m2": -2.71, "k_mesh": [4, 4, 1], "largest_force_eV_per_angstrom": 0.232, "relaxation_settled": true, "thickest_mixed_layer_angstrom": 0.0, "contact_atoms": 42, "contact_atoms_over_3.6_angstrom_from_the_semiconductors": 42, "structure_from_the_learned_potential": {"lattice_angstrom": [[-5.035, 3.561, 0.0], [-2.518, -7.121, 0.0], [1.828, 3.023, 38.214]], "species": ["Pt", "Pt", "Pt", "Pt", "Pt", "Pt", "Pt", "Pt", "Pt", "Pt", "Pt", "Pt", "F", "F", "F", "F", "F", "F", "F", "F", "F", "F", "C", "C", "C", "C", "C", "C", "C", "C", "C", "C", "C", "C", "C", "C", "C", "C", "C", "C", "C", "C", "C", "C", "C", "C", "C", "C", "C", "C", "C", "C", "C", "C", "C", "C", "C", "C", "C", "C", "C", "C", "C", "C", "C", "C", "C", "C", "C", "C", "C", "C", "C", "C", "C", "C", "C", "C", "C", "C", "C", "C", "C", "C", "C", "C", "C", "C", "C", "C", "C", "C", "C", "C", "C", "C", "C", "C", "C", "C", "C", "C", "C", "C", "C", "C", "C", "C", "C", "C", "C", "C", "C", "C", "C", "C", "C", "C", "C", "C", "C", "C", "C", "C", "C", "C", "C", "C", "C", "C", "C", "C", "C", "C", "C", "C", "C", "C", "C", "C", "C", "C", "C", "C", "C", "C", "C", "C", "C", "C", "C", "C", "C", "C", "C", "C", "C", "C", "C", "C", "C", "C", "C", "C", "C", "C", "C", "C", "C", "C", "C", "C", "F", "F", "F", "F", "F", "F", "F", "F", "F", "F", "Pt", "Pt", "Pt", "Pt", "Pt", "Pt", "Pt", "Pt", "Pt", "Pt", "Pt", "Pt", "Pt", "Pt", "Pt", "Pt", "Pt", "Pt", "Pt", "Pt", "Pt", "Pt", "Pt", "Pt", "Pt", "Pt", "Pt", "Pt", "Pt", "Pt"], "cartesian_positions_angstrom": [[-5.612, -1.978, -15.662], [-3.09, -0.792, -15.663], [-4.354, 1.58, -15.662], [-4.349, -4.351, -15.662], [-3.092, -6.727, -15.656], [-1.833, -3.165, -15.657], [-6.228, -3.754, -13.696], [-2.468, 0.988, -13.697], [-3.714, -2.566, -13.694], [-4.978, -0.199, -13.693], [-2.466, -4.946, -13.684], [-1.193, -1.38, -13.681], [-3.758, -2.275, -10.632], [-5.029, -3.969, -10.627], [-3.786, 1.306, -10.626], [-5.042, -0.413, -10.628], [-2.534, -0.417, -10.63], [-5.042, 3.154, -10.619], [-6.298, -2.273, -10.64], [-2.512, -3.969, -10.633], [-3.78, -5.836, -10.624], [-1.257, -2.263, -10.624], [-3.778, 1.81, -9.372], [-2.525, -0.919, -9.378], [-5.035, -4.483, -9.376], [-3.78, -1.758, -9.379], [-3.78, -5.316, -9.375], [-1.266, -1.749, -9.374], [-5.04, 2.635, -9.373], [-5.04, -0.93, -9.379], [-6.301, -1.759, -9.388], [-2.522, -4.479, -9.38], [-2.517, -7.112, -8.177], [-5.039, -3.551, -8.179], [-3.781, 0.874, -8.176], [-2.523, -3.55, -8.175], [-2.521, 0.014, -8.18], [-1.258, -2.689, -8.179], [-1.258, 0.873, -8.178], [-5.038, 0.008, -8.187], [-3.782, -2.684, -8.175], [-6.294, -2.681, -8.184], [-5.04, -0.892, -6.923], [-1.262, -1.782, -6.922], [-2.518, -0.89, -6.923], [-2.52, -4.453, -6.918], [-3.778, -5.344, -6.917], [-5.037, 2.666, -6.917], [-3.778, 1.779, -6.921], [-5.036, -4.455, -6.92], [-3.779, -1.776, -6.918], [-6.299, -1.785, -6.922], [-3.779, 0.887, -5.662], [-1.261, -2.67, -5.662], [-5.041, 0.002, -5.667], [-6.292, -2.673, -5.657], [-7.554, -3.563, -5.656], [-3.781, -2.674, -5.663], [-2.518, -0.001, -5.663], [-2.52, -3.56, -5.662], [-5.037, -3.567, -5.66], [-1.26, 0.887, -5.661], [-2.515, -0.889, -4.4], [-1.26, -1.787, -4.401], [-3.771, -5.344, -4.401], [-6.29, -1.781, -4.4], [-5.034, -4.454, -4.399], [-3.776, -1.782, -4.4], [-5.034, -0.886, -4.406], [-5.036, 2.665, -4.397], [-3.776, 1.774, -4.402], [-2.513, -4.449, -4.401], [-2.518, 0.0, -3.147], [-3.777, -2.67, -3.147], [-5.036, -3.561, -3.147], [-3.777, 0.89, -3.147], [0.0, 0.0, -3.147], [-1.259, -2.67, -3.147], [-2.518, -3.561, -3.147], [-1.259, 0.89, -3.147], [-5.036, 0.0, -3.147], [-6.294, -2.67, -3.147], [-3.777, -5.341, -1.888], [-2.518, -0.89, -1.888], [-3.777, -1.78, -1.888], [-5.036, -4.451, -1.888], [-6.294, -1.78, -1.888], [-5.036, 2.67, -1.888], [-1.259, -1.78, -1.888], [-2.518, -4.451, -1.888], [-3.777, 1.78, -1.888], [-5.036, -0.89, -1.888], [-2.518, -3.561, -0.629], [-1.259, 0.89, -0.629], [-2.518, 0.0, -0.629], [-3.777, -2.67, -0.629], [-5.036, 0.0, -0.629], [-6.294, -2.67, -0.629], [0.0, 0.0, -0.629], [-1.259, -2.67, -0.629], [-5.036, -3.561, -0.629], [-3.777, 0.89, -0.629], [-1.259, -1.78, 0.629], [-2.518, -4.451, 0.629], [-3.777, -5.341, 0.629], [-2.518, -0.89, 0.629], [-3.777, 1.78, 0.629], [-5.036, -0.89, 0.629], [-6.294, -1.78, 0.629], [-5.036, 2.67, 0.629], [-3.777, -1.78, 0.629], [-5.036, -4.451, 0.629], [0.0, 0.0, 1.888], [-1.259, -2.67, 1.888], [-2.518, -3.561, 1.888], [-1.259, 0.89, 1.888], [-5.036, -3.561, 1.888], [-3.777, 0.89, 1.888], [-5.036, 0.0, 1.888], [-6.294, -2.67, 1.888], [-2.518, 0.0, 1.888], [-3.777, -2.67, 1.888], [-6.294, -1.78, 3.147], [-5.036, 2.67, 3.147], [-1.259, -1.78, 3.147], [-2.518, -4.451, 3.147], [-3.777, -1.78, 3.147], [-5.036, -4.451, 3.147], [-3.777, 1.78, 3.147], [-5.036, -0.89, 3.147], [-3.777, -5.341, 3.147], [-2.518, -0.89, 3.147], [-7.554, -3.565, 4.403], [-1.258, -2.668, 4.401], [-6.298, -2.668, 4.398], [-5.036, 0.0, 4.402], [-1.255, 0.894, 4.405], [-2.514, 0.002, 4.4], [-2.513, -3.564, 4.4], [-3.776, 0.891, 4.401], [-5.037, -3.56, 4.4], [-3.774, -2.674, 4.4], [-1.259, -1.781, 5.66], [-6.299, -1.782, 5.66], [-5.035, 2.667, 5.662], [-2.514, -0.89, 5.661], [-2.519, -4.45, 5.656], [-5.041, -0.891, 5.656], [-3.774, 1.779, 5.66], [-5.036, -4.45, 5.654], [-3.777, -5.338, 5.659], [-3.778, -1.778, 5.658], [-1.257, -2.683, 6.921], [-2.516, -7.111, 6.923], [-2.516, -3.543, 6.914], [-3.778, 0.878, 6.923], [-5.038, -3.542, 6.917], [-6.298, -2.68, 6.923], [-5.036, 0.014, 6.914], [-3.777, -2.682, 6.914], [-2.519, 0.015, 6.918], [-3.777, -6.246, 6.918], [-2.52, -4.476, 8.118], [-5.033, 2.635, 8.118], [-3.771, 1.811, 8.116], [-6.296, -1.747, 8.114], [-2.511, -0.917, 8.12], [-1.254, -1.758, 8.125], [-5.036, -0.919, 8.108], [-5.038, -4.477, 8.117], [-3.774, -1.748, 8.111], [-3.78, -5.312, 8.114], [-2.513, -3.954, 9.373], [-5.041, 3.147, 9.372], [-3.776, 1.295, 9.365], [-1.248, -2.269, 9.378], [-5.038, -0.418, 9.37], [-5.038, -3.959, 9.372], [-6.3, -2.269, 9.363], [-3.78, -2.257, 9.369], [-2.516, -0.405, 9.374], [-3.781, -5.819, 9.369], [-5.69, -4.295, 12.444], [-5.692, 1.641, 12.443], [-6.949, -1.918, 12.444], [-4.423, -0.732, 12.444], [-1.91, 0.456, 12.454], [-3.174, -3.108, 12.456], [-5.064, -2.517, 14.415], [-5.059, 3.418, 14.416], [-6.319, -0.141, 14.415], [-3.806, 1.045, 14.417], [-2.545, -1.328, 14.419], [-3.802, -4.891, 14.42], [-4.434, -0.737, 16.448], [-3.176, -3.111, 16.447], [-6.951, -1.923, 16.447], [-5.694, -4.298, 16.448], [-1.916, 0.45, 16.448], [-5.694, 1.637, 16.448], [-5.059, -2.517, 18.486], [-3.8, -4.891, 18.485], [-5.059, 3.417, 18.485], [-3.8, 1.043, 18.486], [-2.541, -1.33, 18.486], [-6.318, -0.143, 18.485], [-5.682, -4.299, 20.523], [-1.901, 0.451, 20.523], [-5.681, 1.636, 20.524], [-4.42, -0.737, 20.524], [-3.163, -3.111, 20.523], [-6.937, -1.923, 20.523]]}, "structure_relaxed_in_r2scan": {"lattice_angstrom": [[-5.035, 3.561, 0.0], [-2.518, -7.121, 0.0], [1.819, 3.022, 38.529]], "species": ["Pt", "Pt", "Pt", "Pt", "Pt", "Pt", "Pt", "Pt", "Pt", "Pt", "Pt", "Pt", "F", "F", "F", "F", "F", "F", "F", "F", "F", "F", "C", "C", "C", "C", "C", "C", "C", "C", "C", "C", "C", "C", "C", "C", "C", "C", "C", "C", "C", "C", "C", "C", "C", "C", "C", "C", "C", "C", "C", "C", "C", "C", "C", "C", "C", "C", "C", "C", "C", "C", "C", "C", "C", "C", "C", "C", "C", "C", "C", "C", "C", "C", "C", "C", "C", "C", "C", "C", "C", "C", "C", "C", "C", "C", "C", "C", "C", "C", "C", "C", "C", "C", "C", "C", "C", "C", "C", "C", "C", "C", "C", "C", "C", "C", "C", "C", "C", "C", "C", "C", "C", "C", "C", "C", "C", "C", "C", "C", "C", "C", "C", "C", "C", "C", "C", "C", "C", "C", "C", "C", "C", "C", "C", "C", "C", "C", "C", "C", "C", "C", "C", "C", "C", "C", "C", "C", "C", "C", "C", "C", "C", "C", "C", "C", "C", "C", "C", "C", "C", "C", "C", "C", "C", "C", "C", "C", "C", "C", "C", "C", "F", "F", "F", "F", "F", "F", "F", "F", "F", "F", "Pt", "Pt", "Pt", "Pt", "Pt", "Pt", "Pt", "Pt", "Pt", "Pt", "Pt", "Pt", "Pt", "Pt", "Pt", "Pt", "Pt", "Pt", "Pt", "Pt", "Pt", "Pt", "Pt", "Pt", "Pt", "Pt", "Pt", "Pt", "Pt", "Pt"], "cartesian_positions_angstrom": [[-5.609, -1.979, -15.896], [-3.091, -0.792, -15.895], [-4.35, 1.582, -15.896], [-4.35, -4.353, -15.896], [-3.091, -6.727, -15.896], [-1.832, -3.166, -15.894], [-6.233, -3.758, -13.927], [-2.462, 0.987, -13.927], [-3.716, -2.572, -13.926], [-4.981, -0.2, -13.926], [-2.463, -4.949, -13.924], [-1.198, -1.383, -13.923], [-3.775, -2.256, -10.622], [-5.04, -3.973, -10.623], [-3.778, 1.302, -10.622], [-5.032, -0.416, -10.623], [-2.52, -0.414, -10.625], [-5.038, 3.153, -10.622], [-6.289, -2.269, -10.62], [-2.514, -3.973, -10.622], [-3.774, -5.823, -10.62], [-1.263, -2.264, -10.622], [-3.778, 1.808, -9.378], [-2.518, -0.918, -9.379], [-5.036, -4.479, -9.379], [-3.776, -1.753, -9.377], [-3.777, -5.314, -9.377], [-1.26, -1.754, -9.379], [-5.037, 2.643, -9.378], [-5.035, -0.92, -9.378], [-6.293, -1.756, -9.379], [-2.517, -4.482, -9.379], [-2.52, -7.109, -8.18], [-5.035, -3.548, -8.181], [-3.778, 0.877, -8.18], [-2.517, -3.55, -8.181], [-2.52, 0.012, -8.18], [-1.259, -2.684, -8.18], [-1.261, 0.877, -8.18], [-5.036, 0.01, -8.18], [-3.775, -2.684, -8.18], [-6.295, -2.685, -8.18], [-5.037, -0.893, -6.922], [-1.258, -1.78, -6.923], [-2.518, -0.89, -6.922], [-2.519, -4.452, -6.923], [-3.778, -5.342, -6.921], [-5.035, 2.671, -6.921], [-3.777, 1.78, -6.922], [-5.036, -4.451, -6.922], [-3.777, -1.78, -6.923], [-6.296, -1.782, -6.922], [-3.776, 0.89, -5.664], [-1.258, -2.671, -5.666], [-5.035, -0.001, -5.665], [-6.294, -2.67, -5.663], [-7.553, -3.561, -5.662], [-3.776, -2.67, -5.665], [-2.517, -0.001, -5.663], [-2.517, -3.562, -5.665], [-5.035, -3.56, -5.664], [-1.259, 0.89, -5.662], [-2.517, -0.891, -4.404], [-1.259, -1.782, -4.406], [-3.777, -5.34, -4.404], [-6.294, -1.78, -4.405], [-5.036, -4.45, -4.406], [-3.776, -1.781, -4.406], [-5.035, -0.89, -4.405], [-5.036, 2.669, -4.404], [-3.776, 1.779, -4.406], [-2.518, -4.45, -4.405], [-2.518, 0.0, -3.147], [-3.777, -2.67, -3.147], [-5.036, -3.561, -3.147], [-3.777, 0.89, -3.147], [0.0, 0.0, -3.147], [-1.259, -2.67, -3.147], [-2.518, -3.561, -3.147], [-1.259, 0.89, -3.147], [-5.036, 0.0, -3.147], [-6.294, -2.67, -3.147], [-3.777, -5.341, -1.888], [-2.518, -0.89, -1.888], [-3.777, -1.78, -1.888], [-5.036, -4.451, -1.888], [-6.294, -1.78, -1.888], [-5.036, 2.67, -1.888], [-1.259, -1.78, -1.888], [-2.518, -4.451, -1.888], [-3.777, 1.78, -1.888], [-5.036, -0.89, -1.888], [-2.518, -3.561, -0.629], [-1.259, 0.89, -0.629], [-2.518, 0.0, -0.629], [-3.777, -2.67, -0.629], [-5.036, 0.0, -0.629], [-6.294, -2.67, -0.629], [0.0, 0.0, -0.629], [-1.259, -2.67, -0.629], [-5.036, -3.561, -0.629], [-3.777, 0.89, -0.629], [-1.259, -1.78, 0.629], [-2.518, -4.451, 0.629], [-3.777, -5.341, 0.629], [-2.518, -0.89, 0.629], [-3.777, 1.78, 0.629], [-5.036, -0.89, 0.629], [-6.294, -1.78, 0.629], [-5.036, 2.67, 0.629], [-3.777, -1.78, 0.629], [-5.036, -4.451, 0.629], [0.0, 0.0, 1.888], [-1.259, -2.67, 1.888], [-2.518, -3.561, 1.888], [-1.259, 0.89, 1.888], [-5.036, -3.561, 1.888], [-3.777, 0.89, 1.888], [-5.036, 0.0, 1.888], [-6.294, -2.67, 1.888], [-2.518, 0.0, 1.888], [-3.777, -2.67, 1.888], [-6.294, -1.78, 3.147], [-5.036, 2.67, 3.147], [-1.259, -1.78, 3.147], [-2.518, -4.451, 3.147], [-3.777, -1.78, 3.147], [-5.036, -4.451, 3.147], [-3.777, 1.78, 3.147], [-5.036, -0.89, 3.147], [-3.777, -5.341, 3.147], [-2.518, -0.89, 3.147], [-7.553, -3.561, 4.405], [-1.26, -2.67, 4.405], [-6.295, -2.67, 4.404], [-5.036, 0.0, 4.404], [-1.259, 0.891, 4.406], [-2.517, -0.0, 4.405], [-2.518, -3.56, 4.404], [-3.777, 0.89, 4.405], [-5.036, -3.562, 4.406], [-3.778, -2.671, 4.404], [-1.259, -1.781, 5.664], [-6.295, -1.78, 5.662], [-5.036, 2.669, 5.663], [-2.517, -0.891, 5.662], [-2.518, -4.45, 5.662], [-5.038, -0.89, 5.662], [-3.776, 1.781, 5.663], [-5.036, -4.451, 5.664], [-3.776, -5.339, 5.662], [-3.777, -1.778, 5.661], [-1.259, -2.683, 6.923], [-2.518, -7.108, 6.92], [-2.519, -3.547, 6.92], [-3.777, 0.878, 6.921], [-5.035, -3.546, 6.92], [-6.295, -2.682, 6.92], [-5.036, 0.013, 6.92], [-3.777, -2.681, 6.919], [-2.518, 0.013, 6.92], [-3.776, -6.243, 6.92], [-2.518, -4.478, 8.118], [-5.035, 2.644, 8.119], [-3.775, 1.81, 8.118], [-6.294, -1.752, 8.117], [-2.519, -0.916, 8.119], [-1.258, -1.753, 8.121], [-5.036, -0.916, 8.118], [-5.033, -4.476, 8.118], [-3.778, -1.752, 8.117], [-3.776, -5.315, 8.119], [-2.513, -3.976, 9.363], [-5.034, 3.153, 9.362], [-3.776, 1.306, 9.362], [-1.256, -2.265, 9.364], [-5.041, -0.407, 9.36], [-5.026, -3.965, 9.361], [-6.296, -2.255, 9.362], [-3.785, -2.26, 9.36], [-2.518, -0.408, 9.362], [-3.776, -5.821, 9.361], [-5.694, -4.295, 12.614], [-5.692, 1.64, 12.614], [-6.95, -1.92, 12.615], [-4.431, -0.733, 12.615], [-1.914, 0.454, 12.617], [-3.175, -3.108, 12.618], [-5.062, -2.515, 14.583], [-5.061, 3.42, 14.583], [-6.32, -0.141, 14.584], [-3.803, 1.046, 14.584], [-2.544, -1.328, 14.584], [-3.802, -4.888, 14.584], [-4.429, -0.735, 16.584], [-3.172, -3.109, 16.583], [-6.947, -1.922, 16.584], [-5.689, -4.296, 16.584], [-1.912, 0.452, 16.584], [-5.689, 1.638, 16.584], [-5.056, -2.516, 18.607], [-3.797, -4.89, 18.607], [-5.056, 3.418, 18.607], [-3.798, 1.044, 18.607], [-2.539, -1.329, 18.607], [-6.315, -0.143, 18.607], [-5.683, -4.298, 20.631], [-1.904, 0.451, 20.631], [-5.683, 1.637, 20.631], [-4.422, -0.736, 20.63], [-3.165, -3.111, 20.631], [-6.94, -1.923, 20.631]]}}], "run_times": ["structure search with the learned potential PET-MAD, 4 runs (174 to 264 atoms): 783 to 1,745 s each on 16 vCPUs (AMD EPYC, Intel Xeon).", "r²SCAN relaxation in our DFT code, 3 runs (179 to 264 atoms): 360 to 1,108 s each on 16 vCPUs (AMD EPYC, Intel Xeon).", "r²SCAN single point in our DFT code, 3 runs (179 to 264 atoms): 428 to 3,679 s each on 16 vCPUs (AMD EPYC, Intel Xeon)."]}